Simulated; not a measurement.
{"film": "Rh", "face": "Rh(111)", "precursor": "[RhCl(CO)2]2", "co_reactants": ["H2O2"], "about": "A calculated cycle of thermal atomic layer deposition (ALD), in growth on one face of the film itself, so it says nothing of nucleation on another material. Its values are calculated, and use a measurement only where they say so. The precursor and the process may never have been tried, and volatility wasn't calculated. * marks an adsorbed species, (g) a gas and (s) a solid. Formulas show which atoms are joined, and no multiple bonds.", "caveat": "In rev-vdW-DF2's tests of this slab with Cl, CO and an adatom, a finer k-mesh than the energies' moved an energy of adsorption by up to 0.01 eV (0.6%), a wider cell (where the site was the same) by 0.04 eV (2.1%), and more held layers by 0.06 eV (3.0%), where the percentages are of those energies' mean size. The clean slab has no moment in rev-vdW-DF2, but r²SCAN+rVV10 has a magnetic state that is 3 meV an atom lower, which isn't used.", "series": ["Thermal ALD on Rh(111) with H2O2, in which the metal's precursor changes", "Thermal ALD on Rh(111) from [RhCl(CO)2]2, in which the co-reactant changes", "Thermal ALD from [RhCl(CO)2]2 and H2O2, in which the film or its face changes"], "conditions": "[RhCl(CO)2]2 at 10 Pa for 2 s, then H2O2 at 100 Pa for 10 s, each followed by 5 s in vacuum. Single RhCl(CO)2 units are in equilibrium with larger molecules, which are taken to land as such units with no barrier.", "method": {"slab": "The slab was cut from the crystal at rev-vdW-DF2's lattice (a = 3.811 Å), and is 6.6 Å thick, with its lowest 50% of atoms held.", "dft": "Plane-wave PAW DFT in our DFT code. Each adsorbed fragment and each step was calculated alone on a slab about 11 to 14 Å wide. Learned potentials proposed poses and paths, and rev-vdW-DF2 gave the structures and the adsorbates' harmonic vibrations. r²SCAN+rVV10, optB88-vdW and RPBE are single points on those. optB88-vdW is close kin to rev-vdW-DF2, so their agreement shows little. RPBE has no dispersion, and can leave a molecule unbound on those structures, which acts as a false barrier to its landing, so its kinetics means little for bulky precursors.", "network": "The steps were listed by rule: the loss of each ligand, the scissions of small fragments, chosen transfers of H and of ligands, and the ways to volatile products. A step outside that list may be faster. A metal complex or silane that any of our cycles doses is taken only in the pose in which it lands, even where a step makes it on the face. Some have a form that is lower by 0.2 to about 2 eV, so such a step can be far too slow. No step here joins C* to C2*, which can matter. ", "rates": "Harmonic transition-state theory, on the adsorbates' own modes less a saddle's lowest, with those under 50 cm⁻¹ raised to that, and ideal gases with their full entropy. There's no tunnelling, and equivalent paths count once. Diffusion and a molecule's landing in its adsorbed state are assumed to have no barrier. An atom joins or leaves a solid, with no barrier, as a bare adatom. On a flat face a lone one usually lies well above the solid, so the last ligand may leave more easily at a real step or island. A metal atom can also do so with one of the face's O, as at a kink, and in a further run with one halogen. Either can give etching, which may or may not be real. Where DFT's layers of a compound film's own elements, or of Al or Zn, gather into islands, atoms also pass straight between those and the solids, which can speed etching as well as growth, though a step's values are a lone adatom's. Other atoms first have to leave theirs.", "simulation": "Our own mean-field rate equations, with 15 sites a nm² and nothing fitted to measurements, ran from the clean face for up to 100 cycles. Residues can go on building up for thousands, so even a growth that isn't marked as still changing may later fall, or stop. By-products never return, one with a metal, Si or B but no C or H leaves no faster than its vapour pressure in that functional allows (where it isn't also a reactant, and the calculated solids and 100 Pa of O2 can make it up; RPBE's is often many powers of ten above the others', and can give false etching), and the face keeps its structure. In a cycle, residues stay on top and block the face, and a solid that their chemical potentials favour is only noted. The precursor was also run by itself, on the steps that all its cycles on this face share, and once more with its metal's carbides, nitrides, oxides and phosphides free to grow and one atomic layer of the film within reach. Any carbon of its own can also become graphite, with no barrier, in a third such run, and in no other. In those three its own O, and its N except on a nitride, are crowded as its other fragments are. No other solid has a surface of its own, so the model can miss the growth of an oxide that ends a real window. The cycles ended sooner only where they repeated exactly, or were very slow to integrate. Any others are marked as still changing if their deposit varied by over 5% plus 0.005 atoms a nm² in the last 30, unless they swing. A swing's mean can depend on the time steps. Bare foreign adatoms that are under 1e-20 a site name no solid, unless the face also holds islands of them, or bare carbon chains. A gas whose solids weren't calculated is assumed to have another halide's vapour pressure: RhCl3 takes RhI3's. In rev-vdW-DF2 at 300 °C, 37 pairs of one metal's like chlorides, bromides and iodides, of which at least one was under 100 Pa, differed by a mean 0.8 powers of ten (6% of the free energy of vaporisation), and Mo's and Rh's fluorides by up to 4.", "crowding": "A fragment's binding weakens as in DFT's layers of it, or of one with the same two or more atoms other than H, and steeply beyond the densest, which a small cell can make too sharp for a large ligand. Any other, and NH3, is raised by the layer's spreading pressure times its van der Waals footprint, and if it's volatile by at most its binding. Any attraction in DFT's layers is left out, unless single atoms gather into islands. A gas with a calculated vapour pressure counts as volatile above 1e-4 Pa, a sharp switch that can itself start or stop the growth. Only this cycle's own layers lend their curves, so another cycle on this face may crowd the same fragment differently. A molecule that may lie on top of the layer takes almost no room, so one that evaporates slowly can pile up past a layer. A metal complex's saddle is raised as its reactants are, and any other by the mean of its two sides. There are no hydrogen bonds between unlike species, so NH3 and H2O are hindered too much. In 5678 of our rev-vdW-DF2 calculations of a fragment or a saddle in a layer of another, made after this rule was chosen, the mean rise was 0.52 eV, and 0.80 eV by this rule, whose mean error was 0.50 eV (77% of the rises' mean size). 40% of those layers were of O, CO, Cl or F, and 75% on pure metals. A full layer can jam, since a step's products need their whole size in it, which can give a false lack of growth. Growth can be very sensitive to those sizes: making one residue 7% smaller cut one cycle's a hundredfold, and giving fragments that differ only in H their own sizes, in place of one, moved some onsets by over 200 K, in several functionals alike. The model also assumes that H crowds only H, that bare metal atoms crowd only each other, that a co-reactant's own O, N, halogen, Si, B, Al or Zn species crowd only each other (but for O beside a halide or oxide precursor), and that all the rest crowd each other. In DFT's layers those groups do crowd each other. The assumption stands in for a real layer's defects and for reactions on top of it, so the groups' amounts can add up to more than a real face holds. One further run has a single group."}, "checks_against_measurements": ["This model missed our pass mark against published processes (70% of each outcome right, and temperatures within 50 K, better than guessing their median and 75% in order). So did an earlier version, whose cases guided its changes. It ran at its own doses, on flat faces, and is fitted to no case, but wasn't built blind to any. Growth counted, self-limited or not, at any temperature that the paper tried, unless one foreign solid stayed favoured. The figures are rev-vdW-DF2's. Its new cases are too few for a pass. Of 6 processes that grew the metal, it grew it in 3, but all of those are just old cases with one more dose. In 6 that grew an oxide or a nitride, it grew no metal, but nothing else either. For 7 precursors, its temperatures of decomposition were a mean 219 K from the published ones (42% of the absolute temperature; +162 K with its sign), or 120 K (23%; +40 K) if their carbon can become graphite, against 85 K for guessing their median. Many of the published ones are only upper bounds, and one is disputed. On the old cases, which are no test of the changes, it grew the metal in 19 of the 24 that did (RPBE in 4, and rev-vdW-DF2 in 2 if every adsorbate crowds every other), and wrongly in 3 of the 11 that didn't. It was off by 78 K (16%; +58 K) in 18 lowest reported temperatures of growth, against 47 K for guessing, and by 267 K (50%; +255 K) in 8 of decomposition, or 126 K (24%; +37 K) with graphite, against 86 K. Temperatures outside 50 to 650 °C count as those ends, and without graphite 9 of the 15 precursors didn't decompose below 650 °C. Most of the processes that grew the metal burn the ligands of Ru, Rh or Ir, and none confirms the model's growth from a chloride, or of a silicide or an aluminide.", "Against the tabulated enthalpies of 26 whole reactions of 12 precursors (halides, carbonyls and RuO₄), for each molecule of precursor, the mean absolute error was 1.57 eV (47% of the mean size) in rev-vdW-DF2, 1.59 (47%) in r²SCAN+rVV10, 1.94 (57%) in optB88-vdW and 1.76 (52%) in RPBE. Every one was too far uphill in every method, so the methods' spread doesn't show this error. VASP repeated three of them in all but RPBE, and was a further 0.05 to 0.36 eV uphill (2% to 13% of the error). In rev-vdW-DF2, 93 differences between them of over 0.3 eV (5.1 on average) were 15% off, and 95% had the right sign. So rev-vdW-DF2 missed our pass mark (0.5 eV and 15%). For 3 that burn two precursors' ligands, the mean absolute error was 5.53 eV (8.9% of the mean size) in rev-vdW-DF2, 4.46 (7.1%) in r²SCAN+rVV10, 5.67 (9.1%) in optB88-vdW and 4.88 (7.8%) in RPBE. So rev-vdW-DF2 missed our pass mark (the same).", "Against 15 barriers of small molecules on Ru, Rh, Ir and NiAl, derived from measurements (three are those of functionals that match molecular beams, one of them RPBE), the mean absolute error was 0.41 eV (46% of the mean size) in rev-vdW-DF2, 0.50 (55%) in r²SCAN+rVV10, 0.35 (39%) in optB88-vdW and 0.16 (18%) in RPBE. On average rev-vdW-DF2 put the 7 from the gas 0.56 eV (77%) too low, the 5 splittings on the surface 0.29 eV (31%) too low and the 3 recombinations 0.28 eV (22%) too high. In rev-vdW-DF2, 29 differences between them of over 0.2 eV (0.87 on average) were 58% off, and 86% had the right sign. So rev-vdW-DF2 missed our pass mark (0.2 eV and 25%, with differences under 50% off and 85% right in sign). RPBE met it. Trends between faces are barely tested. No measured case had a halogen, a precursor or a large ligand, or was on Mo or a silicide.", "Against 9 binding energies of H, O and small molecules on Ru, Rh and Ir, derived from measurements, the mean absolute error was 0.33 eV (29% of the mean size) in rev-vdW-DF2, 0.49 (43%) in r²SCAN+rVV10, 0.33 (29%) in optB88-vdW and 0.29 (25%) in RPBE. In rev-vdW-DF2, all of them were too strong. RPBE's error is mostly that of NH₃ and two alkanes, which it binds too weakly or not at all. In rev-vdW-DF2, 7 differences between them of over 0.2 eV (0.61 on average) were 25% off, and 100% had the right sign. So rev-vdW-DF2 missed our pass mark (0.2 eV and 25%, with differences under 50% off and 85% right in sign). Trends between faces are barely tested. No measured case had a halogen, a precursor or a large ligand, or was on Mo or a compound."], "this_network": {"fragments": 52, "steps": {"with a saddle": 88, "with no saddle on their lowest proposed path": 4, "with an estimated top": 6, "dropped, since a fragment of theirs falls apart by itself": 1, "left out for want of a value": 1}, "layers": 11, "left_out": ["CH2* + O* → CH* + OH*"]}, "how_steps_are_given": "Each functional's list is the reaction energy and the barrier (electronic, in eV), and log10 of the rate constant per second at 200, 300 and 400 °C. All are for the bare face, and count from reactants that lie apart, so crowding changes them. A rate is the constant times each reactant's coverage, and a landing's is for one site at its dose's pressure. The bonds and the prefactor are rev-vdW-DF2's, and the prefactor goes with the electronic barrier at 300 °C. The lists of fastest steps rank only scissions, chosen transfers and desorption, and not additions or most other reverse steps, which may be faster.", "cycle": {"simulation": "rev-vdW-DF2's at 200 °C", "outcome": "self-limited growth", "its last cycle's balance for each Rh atom, to two figures, without traces but with side reactions, which an endless supply of gas can make huge": "0.5 [RhCl(CO)2]2(g) + 4.6 H2O2(g) → Rh(s) + CO2(g) + CO(g) + 1.1 H2(g) + 2.6 O2(g) + HCl(g) + 3 H2O(g)", "route": "One closed route along that cycle's net flows, for one unit of Rh. Others run beside it, so its net reaction needn't be the balance.", "net": {"reaction": "1/2 [RhCl(CO)2]2(g) + 1/2 H2O2(g) → Rh(s) + 2 CO(g) + 1/2 O2(g) + HCl(g)", "electronic energy, and free energy at 200, 300 and 400 °C with each gas at 1 bar, in eV": {"rev-vdW-DF2": [2.37, 0.5, 0.16, -0.17], "r²SCAN+rVV10": [2.48, 0.62, 0.28, -0.06], "optB88-vdW": [2.38, 0.51, 0.17, -0.16], "RPBE": [2.32, 0.45, 0.11, -0.22]}, "agreement": "The functionals agree on the sign at 300 °C, where they differ by up to 0.17 eV, or 94% of its mean size.", "by_other_methods": {"about": "Enthalpy at 298 K, partly from measurement. The gases and the solid's free atoms are in each method, in Gaussians, with rev-vdW-DF2's vibrations. The atoms condense by their elements' measured enthalpies of sublimation (CRC Handbook, 2000), and a compound forms from its elements in rev-vdW-DF2. It has no spin–orbit coupling, whose lowering of a heavy atom would put deposition further downhill. No rate or simulation uses it. Against the tabulated enthalpies of 12 reductions of gaseous halides and oxides by H₂, the mean absolute error was 0.46 eV (20% of the mean size) in ωB97M-V, 0.55 (23%) in ωB97M(2) and 0.35 (15%) in CCSD(T). So ωB97M-V missed our pass mark (0.5 eV and 15%). On the 26 reactions by which the slabs' methods were checked, the mean absolute error was 0.72 eV (21% of the mean size) in ωB97M-V, 0.85 (25%) in ωB97M(2) and 0.32 (9.4%) in CCSD(T). On the 3 that burn ligands, the mean absolute error was 1.68 eV (2.7% of the mean size) in ωB97M-V, 1.68 (2.7%) in ωB97M(2) and 0.32 (2.1%) in CCSD(T) (on the 1 that gave a value). No scored case had Rh or Ir.", "enthalpy_at_25_°C_eV": {"ωB97M-V": 1.25, "ωB97M(2)": 1.81}}}, "doses": [{"dose": "[RhCl(CO)2]2", "sum": "1/2 [RhCl(CO)2]2(g) → 2/3 Rh(s) + 1/3 RhCl3* + 2 CO(g)", "steps": [{"step": "[RhCl(CO)2]2(g) → 2 RhCl(CO)2*", "times": "1/2", "rev-vdW-DF2": [-4.76, 0.0, 3.6, 3.6, 3.5], "r²SCAN+rVV10": [-5.65, 0.0, 3.6, 3.6, 3.5], "optB88-vdW": [-4.65, 0.0, 3.6, 3.6, 3.5], "RPBE": [-2.03, 0.0, 3.6, 3.5, 2.6]}, {"step": "RhCl(CO)2* → RhCl(CO)* + CO*", "rev-vdW-DF2": [-0.39, 0.29, 10.1, 10.6, 11.0], "r²SCAN+rVV10": [-0.37, 0.31, 9.8, 10.4, 10.8], "optB88-vdW": [-0.37, 0.27, 10.2, 10.7, 11.1], "RPBE": [-0.46, 0.26, 10.4, 10.9, 11.2], "bonds_at_the_saddle": "Rh–C 2.51 Å", "log10_prefactor": 13.1}, {"step": "RhCl(CO)* → RhCl* + CO*", "rev-vdW-DF2": [0.47, 0.49, 7.5, 8.4, 9.0], "r²SCAN+rVV10": [0.51, 0.51, 7.3, 8.2, 8.9], "optB88-vdW": [0.5, 0.53, 7.1, 8.1, 8.7], "RPBE": [0.54, 0.63, 6.1, 7.2, 8.0], "bonds_at_the_saddle": "Rh–O 2.75 Å", "log10_prefactor": 12.7}, {"step": "RhCl* → Rh* + Cl*", "times": "2/3", "rev-vdW-DF2": [-0.02, 0.23, 10.1, 10.5, 10.8], "r²SCAN+rVV10": [-0.03, 0.24, 10.0, 10.4, 10.8], "optB88-vdW": [0.03, 0.26, 9.7, 10.2, 10.6], "RPBE": [0.07, 0.32, 9.2, 9.7, 10.2], "bonds_at_the_saddle": "Rh–Cl 2.86 Å", "log10_prefactor": 12.5}, {"step": "RhCl* + Cl* → RhCl2*", "times": "1/3", "rev-vdW-DF2": [-0.17, 0.15, 11.1, 11.4, 11.6], "r²SCAN+rVV10": [-0.16, 0.16, 11.0, 11.3, 11.5], "optB88-vdW": [-0.18, 0.13, 11.3, 11.6, 11.7], "RPBE": [-0.17, 0.12, 11.5, 11.7, 11.8], "bonds_at_the_saddle": "Rh–Cl 3.07 Å", "log10_prefactor": 12.7}, {"step": "RhCl2* + Cl* → RhCl3*, with no saddle by assumption", "times": "1/3", "note": "Many starts of RhCl3* fell apart as they relaxed on the learned potential PET-MAD, so the simulation lets it split and rejoin with no saddle, beside any path that has one. DFT didn't test that.", "reaction_energy_eV": {"rev-vdW-DF2": 0.32, "r²SCAN+rVV10": 0.42, "optB88-vdW": 0.25, "RPBE": 0.26}}, {"step": "CO* → CO(g)", "times": "2", "rev-vdW-DF2": [2.1, 2.1, -5.7, -1.9, 0.7], "r²SCAN+rVV10": [2.3, 2.3, -7.8, -3.7, -0.8], "optB88-vdW": [2.0, 2.0, -4.6, -1.0, 1.5], "RPBE": [1.58, 1.58, -0.2, 2.7, 4.6], "log10_prefactor": 16.6}, {"step": "Rh* → Rh(s)", "times": "2/3", "reaction_energy_eV": {"rev-vdW-DF2": -1.55, "r²SCAN+rVV10": -1.62, "optB88-vdW": -1.47, "RPBE": -1.36}}]}, {"dose": "H2O2", "sum": "1/3 RhCl3* + 1/2 H2O2(g) → 1/3 Rh(s) + 1/2 O2(g) + HCl(g)", "steps": [{"step": "RhCl3* → RhCl2* + Cl*, with no saddle by assumption", "times": "1/3", "note": "Many starts of RhCl3* fell apart as they relaxed on the learned potential PET-MAD, so the simulation lets it split and rejoin with no saddle, beside any path that has one. DFT didn't test that.", "reaction_energy_eV": {"rev-vdW-DF2": -0.32, "r²SCAN+rVV10": -0.42, "optB88-vdW": -0.25, "RPBE": -0.26}}, {"step": "RhCl2* → RhCl* + Cl*", "times": "1/3", "rev-vdW-DF2": [0.17, 0.32, 9.2, 9.8, 10.2], "r²SCAN+rVV10": [0.16, 0.32, 9.2, 9.8, 10.2], "optB88-vdW": [0.18, 0.31, 9.3, 9.9, 10.3], "RPBE": [0.17, 0.29, 9.5, 10.1, 10.5], "bonds_at_the_saddle": "Rh–Cl 3.07 Å", "log10_prefactor": 12.6}, {"step": "H2O2(g) → H2O2*", "times": "1/2", "rev-vdW-DF2": [-0.63, 0.0, 5.1, 5.1, 5.1], "r²SCAN+rVV10": [-0.79, 0.0, 5.1, 5.1, 5.1], "optB88-vdW": [-0.66, 0.0, 5.1, 5.1, 5.1], "RPBE": [-0.07, 0.0, 3.1, 3.1, 3.2]}, {"step": "H2O2* → OOH* + H*", "times": "1/2", "note": "Its top isn't a converged saddle, but is held where a learned potential's was. In DFT further bonds parted beyond its top.", "rev-vdW-DF2": [-0.26, 9.1, 9.6, 10.0], "r²SCAN+rVV10": [-0.25, 0.42, 9.2, 9.7, 10.0], "optB88-vdW": [-0.24, 0.48, 8.6, 9.2, 9.6], "RPBE": [-0.1, 0.68, 6.5, 7.4, 8.1], "log10_prefactor": 13.4}, {"step": "RhCl* → Rh* + Cl*", "times": "1/3", "values": "as above"}, {"step": "OOH* → O2* + H*", "times": "1/2", "note": "Its top isn't a converged saddle, but is held where a learned potential's was.", "rev-vdW-DF2": [-0.44, 8.6, 9.0, 9.3], "r²SCAN+rVV10": [-0.6, 0.28, 9.7, 9.9, 10.0], "optB88-vdW": [0.45, 7.8, 8.4, 8.8], "RPBE": [-0.27, 0.58, 6.4, 7.2, 7.8], "log10_prefactor": 12.3}, {"step": "O2* → O2(g)", "times": "1/2", "rev-vdW-DF2": [1.7, 1.7, -1.0, 2.1, 4.2], "r²SCAN+rVV10": [-1.1, 2.0, 4.1], "optB88-vdW": [1.73, 1.73, -1.3, 1.8, 3.9], "RPBE": [0.92, 0.92, 7.3, 8.9, 10.0], "log10_prefactor": 17.0}, {"step": "Cl* + H* → HCl*", "note": "Its lowest proposed path had no saddle. Any further barrier is the height of a pose on that path over the lowest one.", "rev-vdW-DF2": [1.52, 1.52, -1.4, 1.6, 3.7], "r²SCAN+rVV10": [1.73, 1.73, -3.7, -0.3, 2.1], "optB88-vdW": [1.43, 1.44, -0.5, 2.4, 4.4], "RPBE": [1.29, 1.29, 1.1, 3.7, 5.5], "log10_prefactor": 15.0}, {"step": "HCl* → HCl(g)", "rev-vdW-DF2": [0.33, 0.33, 10.6, 11.1, 11.4], "r²SCAN+rVV10": [0.44, 0.44, 9.4, 10.0, 10.5], "optB88-vdW": [0.34, 0.34, 10.5, 10.9, 11.3], "RPBE": [-0.16, 0.0, 13.0, 13.1, 13.1], "log10_prefactor": 13.9}, {"step": "Rh* → Rh(s)", "times": "1/3", "values": "as above"}]}]}, "competing_reactions": {"fastest_steps_of_each_reactant_and_ligand": {"RhCl(CO)2*": [{"step": "RhCl(CO)2* → RhCl(CO)* + CO*", "values": "as above"}, {"step": "RhCl(CO)2* → Rh(CO)2* + Cl*", "rev-vdW-DF2": [-0.25, 0.23, 10.1, 10.5, 10.8], "r²SCAN+rVV10": [-0.31, 0.25, 9.9, 10.3, 10.7], "optB88-vdW": [-0.15, 0.24, 10.1, 10.5, 10.8], "RPBE": [-0.09, 0.19, 10.5, 10.9, 11.1], "bonds_at_the_saddle": "Rh–Cl 3.29 Å", "log10_prefactor": 12.6}, {"step": "RhCl(CO)2* + H* → Rh(CO)2* + HCl*", "note": "Its lowest proposed path only rose, with no saddle, so the barrier is a lower bound for that path.", "rev-vdW-DF2": [1.27, 0.7], "r²SCAN+rVV10": [1.42, 1.99, -5.5, -1.8, 0.8], "optB88-vdW": [1.28, 1.62, -1.6, 1.5, 3.6], "RPBE": [1.2, 1.36, 1.2, 3.8, 5.5], "log10_prefactor": 15.7}, {"step": "RhCl(CO)2* → RhCl(CO)2(g)", "rev-vdW-DF2": [3.58, 3.58, -19.3, -12.8, -8.3], "r²SCAN+rVV10": [4.14, 4.14, -25.3, -17.7, -12.5], "optB88-vdW": [3.53, 3.53, -18.9, -12.4, -8.0], "RPBE": [1.92, 1.92, -1.7, 1.7, 4.1], "log10_prefactor": 18.6}], "H2O2*": [{"step": "H2O2* → 2 OH*", "rev-vdW-DF2": [-2.84, 0.04, 12.0, 12.1, 12.1], "r²SCAN+rVV10": [-3.21, 0.04, 12.0, 12.0, 12.1], "optB88-vdW": [-2.83, 0.03, 12.0, 12.1, 12.1], "RPBE": [-2.35, 0.1, 11.3, 11.5, 11.6], "bonds_at_the_saddle": "O–O 1.52 Å", "log10_prefactor": 12.4}, {"step": "H2O2* → H2O2(g)", "rev-vdW-DF2": [0.63, 0.63, 9.1, 10.2, 10.9], "r²SCAN+rVV10": [0.79, 0.79, 7.4, 8.8, 9.7], "optB88-vdW": [0.66, 0.66, 8.9, 9.9, 10.7], "RPBE": [0.07, 0.07, 13.0, 13.1, 13.1], "log10_prefactor": 15.7}, {"step": "H2O2* → OOH* + H*", "values": "as above"}], "CO*": [{"step": "CO* → CO(g)", "values": "as above"}, {"step": "CO* → C* + O*", "rev-vdW-DF2": [0.96, 2.8, -16.9, -11.8, -8.2], "r²SCAN+rVV10": [0.79, 2.83, -17.2, -12.1, -8.4], "optB88-vdW": [1.0, 2.84, -17.4, -12.2, -8.5], "RPBE": [1.24, 3.04, -19.5, -13.9, -10.0], "bonds_at_the_saddle": "C–O 1.86 Å", "log10_prefactor": 12.8}]}, "the_precursor_alone": {"about": "One dose and purge of the precursor on the clean face at 400 °C, in rev-vdW-DF2's simulation.", "gases_given_off_less_taken_up_per_nm2": {"CO(g)": 460, "RhCl(CO)2(g)": -220, "Cl2(g)": 110, "[RhCl(CO)2]2(g)": -4.0, "Cl(g)": 0.0063}, "left_on_each_nm2": {"Cl*": 7.1}, "doubt": "For its gases to leave at 400 °C, the model's crowding has to weaken their binding: Cl2's by at least 2.1 eV. On a real face they may stay, or react in another way.", "one_of_its_routes": "RhCl(CO)2(g) → Rh(s) + 1/2 Cl2(g) + 2 CO(g)", "steps": [{"step": "RhCl(CO)2(g) → RhCl(CO)2*", "rev-vdW-DF2": [-3.58, 0.0, -1.6, 0.5, 2.0], "r²SCAN+rVV10": [-4.14, 0.0, -2.8, -0.5, 1.1], "optB88-vdW": [-3.53, 0.0, -1.8, 0.4, 1.8], "RPBE": [-1.92, 0.0, 1.5, 3.0, 3.6]}, {"step": "RhCl(CO)2* → RhCl(CO)* + CO*", "values": "as above"}, {"step": "RhCl(CO)* → RhCl* + CO*", "values": "as above"}, {"step": "RhCl* → Rh* + Cl*", "values": "as above"}, {"step": "CO* → CO(g)", "times": "2", "values": "as above"}, {"step": "2 Cl* → Cl2(g)", "times": "1/2", "note": "No minimum was found for Cl2*, whose pieces stand for it.", "rev-vdW-DF2": [4.38, 4.38, -30.0, -22.0, -16.4], "r²SCAN+rVV10": [5.01, 5.01, -36.7, -27.6, -21.2], "optB88-vdW": [4.31, 4.31, -29.2, -21.4, -15.9], "RPBE": [3.31, 3.31, -18.7, -12.7, -8.5], "log10_prefactor": 16.4}, {"step": "Rh* → Rh(s)", "values": "as above"}]}, "by_thermodynamics": {"about": "Each reactant's most favourable overall reaction by itself or with the film, whatever its rate, among the calculated solids and this network's gases, by rev-vdW-DF2's free energy at 300 °C.", "[RhCl(CO)2]2": {"reaction": "[RhCl(CO)2]2(g) → 2 Rh(s) + 2 C(s) + 2 CO2(g) + Cl2(g)", "electronic energy, and free energy at 200, 300 and 400 °C with each gas at 1 bar, in eV": {"rev-vdW-DF2": [-0.03, -0.9, -1.07, -1.24], "r²SCAN+rVV10": [0.23, -0.64, -0.81, -0.98], "optB88-vdW": [0.19, -0.68, -0.85, -1.02], "RPBE": [0.94, 0.07, -0.1, -0.27]}, "agreement": "The functionals agree on the sign at 300 °C, where they differ by up to 0.97 eV, or 137% of its mean size."}, "H2O2": {"reaction": "1/2 Rh(s) + H2O2(g) → 1/2 RhO2(s) + H2O(g)", "electronic energy, and free energy at 200, 300 and 400 °C with each gas at 1 bar, in eV": {"rev-vdW-DF2": [-2.43, -2.3, -2.27, -2.24], "r²SCAN+rVV10": [-2.66, -2.53, -2.47], "optB88-vdW": [-2.54, -2.41, -2.38, -2.35], "RPBE": [-2.05, -1.92, -1.89, -1.86]}}}, "decomposition_in_the_gas": {"method": "Single points in Gaussian bases in our DFT code, on PBE0-D3(BJ) structures, for the single steps that a search with the learned potential OrbMol-v2 found likeliest. Saddles have transition-state theory's rates, and bonds that break without one a ceiling, from rejoining at every collision. The rates are for 10 Pa of the vapour in 100 Pa of N2, and are forward ones alone, so less is lost where the products rejoin. Surfaces, chains and routes of several steps aren't counted, and can be far faster. Against 5 measured rates of silanes' and aluminium alkyls' eliminations at high pressure, the rates were off by a mean factor of 18.1 in ωB97M-V, 19.8 in PBE0-D3(BJ) and 86.0 in r²SCAN-D4. As free-energy barriers, in ωB97M-V, 8 differences between them of over 0.2 eV (0.68 on average) were 29% off, and 100% had the right sign. So ωB97M-V missed our pass mark (tenfold, with differences under 50% off and 85% right in sign). No transition metal's rate was checked, nor the slowing at low pressure. These rates aren't in the simulation.", "[RhCl(CO)2]2": {"fastest_at_400_°C": "Rh2Cl2(CO)4 → Rh2Cl2(CO)3 + CO", "log10 of a ceiling on the calculated channels' forward rate per second at 200, 300 and 400 °C": {"ωB97M-V": [-3.2, 0.6, 3.3], "PBE0-D3(BJ)": [-6.4, -2.0, 1.1], "r²SCAN-D4": [-8.6, -3.8, -0.5], "ωB97M(2)": [-6.1, -1.8, 1.2]}, "notes_on_the_results": {"doubts": ["The splitting of Rh2Cl2(CO)4 isn't counted as decomposition. In ωB97M-V, under 0.1% of the formula units in 10 Pa are single RhCl(CO)2 at 100 °C, and 0.156% at 400 °C. The total lacks their reactions with each other, and the oligomers' own channels, but for a neutral ligand's loss."]}}, "H2O2": {"fastest_at_400_°C": "H2O2 → 2 OH", "doubts": ["The total lacks H2O2 → H2 + O2, which has no rate but may be faster."], "log10 of a ceiling on the calculated channels' forward rate per second at 200, 300 and 400 °C": {"ωB97M-V": [-11.9, -8.1, -5.5], "PBE0-D3(BJ)": [-11.1, -7.5, -4.9], "r²SCAN-D4": [-10.5, -7.0, -4.5], "ωB97M(2)": [-12.1, -8.3, -5.6], "CCSD(T)": [-11.5, -7.8, -5.2]}}}}, "simulated_growth": {"about": "Simulated every 25 °C. Growth is the metal's atoms a nm² in the last cycle, and counts from 0.15. It's unlimited, as in chemical vapour deposition, if it's over 30 or if a dose of the precursor by itself still deposits over a quarter as much after 200 to 1,900 s of it, on the shared steps, which lack any traps or routes that this cycle's add. That deposit may then still be changing, by tenfold or more. What one reactant deposits otherwise is named at about that share, and etching is a net loss of the metal. Such rates assume an endless supply of gas. Self-limited growth needn't be saturated, since the cycle may clear the residues that stop a reactant by itself. A window is where growth is self-limited, the metal's share of the deposit is within 9 at.% of the film's, the precursor doesn't go on depositing with its residues, and no foreign solid is named. One is named only if it's favoured at the end of every dose (in unlimited growth, of the precursor's), among the elements and the incomplete set of compounds, nearly all binary, that were calculated. The face also has to hold over one atom a nm² of each of its foreign elements, even if only in whole ligands, so a solid may be favoured within a window too. Of several, the one that gains most for each of its atoms is named, though another may be more stable. All four functionals put every checked deposition from a halide, a carbonyl or RuO4 too far uphill, by about half of its enthalpy's mean size, so a lack of growth, or etching, may be false even where they agree.", "doubt": "The precursor's carbon has no sink in the model's main runs, so any that stays shuts the face, and limits the growth by assumption. A lack of deposition by the precursor alone, or a window's upper end, is therefore no sign that it's stable. In the other limit, if its carbon can also become graphite with no barrier, which may be too easy, the precursor alone first goes on depositing at 250 °C in rev-vdW-DF2. Only bare C atoms and chains become graphite, so any other fragments can jam the face, and delay that by over 100 K. RhCl3 (which is assumed to be as volatile as RhI3) leaves as fast as its vapour pressure in the model allows at 475 to 650 °C in rev-vdW-DF2; 550 to 650 °C in r²SCAN+rVV10; 525 to 650 °C in optB88-vdW. That rate is an upper bound, and the pressure can be several powers of ten off, so any etching, onset or end of growth there is unsure. At 125 to 175 °C in rev-vdW-DF2; 150 to 200 °C in r²SCAN+rVV10; 175 to 225 °C in optB88-vdW the face grows under a layer of RhCl3*, whose volatility is assumed and whose size is rough, so that growth may be false. Whether rev-vdW-DF2 has a window rests on which adsorbates are assumed to crowd each other.", "rev-vdW-DF2": {"outcomes": {"50 to 75 °C": "no growth of Rh, with solid RhO2 favoured", "100 °C": "no growth of Rh", "125 to 275 °C": "self-limited growth", "300 to 650 °C": "unlimited growth"}, "°C": [100, 150, 200, 250, 300, 350, 400], "Rh in a cycle": [0.005, 0.25, 4.7, 8.4, 10, 35, 230], "Rh from the precursor alone, with no sink for its carbon": [0.021, 0, 0.0092, 0.24, 3.5, 29, 220], "Rh from the precursor alone, if its residues can form solids, and its carbon graphite, with no barrier": [0.021, 0, 0.0092, 0.24, 3.5, 29, 220], "C left in broken ligands by its first dose": [0, 0, 0, 0, 0, 0, 0], "at_100_°C_where_the_cycles_give_no_growth": {"left_on_each_nm2": {"RhCl3*": 2.6, "O*": 0.55, "H*": 0.086}, "most_limiting_step": "Cl* + H* → HCl*, in the dose and purge of H2O2. Its barrier on the bare face is 1.52 eV. Made ten times faster both ways, it raises the growth a few cycles later from 0.0054 to 0.16, the most of 11 tried that pile up no residue. Over the last 20 of 200 more cycles the mean growth is 0.15 with that haste, and 0.006 without."}}, "r²SCAN+rVV10": {"outcomes": {"50 to 75 °C": "no growth of Rh, with solid Rh2O3 favoured", "100 to 125 °C": "no growth of Rh", "150 to 350 °C": "self-limited growth", "375 to 650 °C": "unlimited growth"}, "°C": [100, 150, 200, 250, 300, 350, 400], "Rh in a cycle": [0, 0.17, 1.5, 8.3, 8.4, 9.5, 21], "Rh from the precursor alone, with no sink for its carbon": [0.019, 0, 0, 0.009, 0.17, 2.2, 15], "Rh from the precursor alone, if its residues can form solids, and its carbon graphite, with no barrier": [0.019, 0, 0, 0.009, 0.17, 2.2, 15], "C left in broken ligands by its first dose": [0, 0, 0, 0, 0, 0, 0], "at_125_°C_where_the_cycles_give_no_growth": {"left_on_each_nm2": {"H*": 3.1, "RhCl3*": 2.8}, "most_limiting_step": "Cl* + H* → HCl*, in the dose and purge of H2O2. Its barrier on the bare face is 1.73 eV. Made ten times faster both ways, it raises the growth a few cycles later from 0.0076 to 0.11, the most of 15 tried that pile up no residue. Over the last 20 of 200 more cycles the mean growth is 0.12 with that haste, and 0.0076 without."}}, "optB88-vdW": {"outcomes": {"50 to 150 °C": "no growth of Rh, with solid RhO2 favoured", "175 to 275 °C": "self-limited growth", "300 to 650 °C": "unlimited growth"}, "°C": [100, 150, 200, 250, 300, 350, 400], "Rh in a cycle": [0, 0.031, 1.7, 7.5, 9.8, 28, 170], "Rh from the precursor alone, with no sink for its carbon": [0, 0, 0.006, 0.18, 2.6, 22, 160], "Rh from the precursor alone, if its residues can form solids, and its carbon graphite, with no barrier": [0, 0, 0.006, 0.18, 2.6, 22, 160], "C left in broken ligands by its first dose": [0, 0, 0, 0, 0, 0, 0], "at_150_°C_where_the_cycles_give_no_growth": {"left_on_each_nm2": {"O*": 5.3, "RhCl3*": 1.2}, "most_limiting_step": "The face is still slowly filling with O, of which the doses remove less than they bring."}}, "RPBE": {"outcomes": {"50 to 125 °C": "no growth of Rh", "150 to 650 °C": "unlimited growth"}, "°C": [100, 150, 200, 250, 300, 350, 400], "Rh in a cycle": [0, 0.2, 6.5, 88, 530, 1600, 2200], "Rh from the precursor alone, with no sink for its carbon": [0.0086, 0.23, 6.5, 89, 540, 1700, 2500], "Rh from the precursor alone, if its residues can form solids, and its carbon graphite, with no barrier": [0.0086, 0.23, 6.5, 89, 540, 1700, 2500], "still_changing_in_the_last_cycle": "50 °C", "C left in broken ligands by its first dose": [0, 0, 0, 0, 0, 0, 0], "at_125_°C_where_the_cycles_give_no_growth": {"left_on_each_nm2": {"Cl*": 4.2, "RhCl3*": 1.0, "O*": 0.34}, "most_limiting_step": "RhCl3* → RhCl3(g), in the dose and purge of H2O2. Its barrier on the bare face is 3.10 eV. Made ten times faster both ways, it raises the growth a few cycles later from 0.04 to 0.077, the most of 6 tried that pile up no residue. Over the last 20 of 200 more cycles the mean growth is 0.073 with that haste, and 0.04 without. The gas's vapour pressure may be what limits it."}}, "rev-vdW-DF2, if every adsorbate crowds every other": {"50 to 225 °C": "no growth of Rh", "250 to 650 °C": "unlimited growth"}, "rev-vdW-DF2, if a metal atom can join or leave the film with one halogen, as at a kink": {"50 °C": "no growth of Rh, with solid RhO2 favoured", "75 to 100 °C": "no growth of Rh", "125 to 250 °C": "self-limited growth", "275 to 650 °C": "unlimited growth"}}, "one_simulated_cycle": {"about": "Cycle 3 of rev-vdW-DF2's simulation at 200 °C, on each nm². Only the largest amounts are given.", "doses": [{"dose": "[RhCl(CO)2]2", "gases_given_off_less_taken_up": {"CO(g)": 4.7, "CO2(g)": 4.7, "[RhCl(CO)2]2(g)": -2.3, "RhCl(CO)2(g)": -0.033}, "left_after_its_purge": {"RhCl3*": 2.7, "Cl*": 0.23}}, {"dose": "H2O2", "gases_given_off_less_taken_up": {"H2O2(g)": -22, "H2O(g)": 14, "O2(g)": 12, "H2(g)": 5.3, "HCl(g)": 4.7}, "left_after_its_purge": {"O*": 4.7, "Cl*": 1.4, "RhCl3*": 0.75}}]}, "simulated_window_up_to_400_°C": {"rev-vdW-DF2": "125 to 275 °C", "r²SCAN+rVV10": "150 to 350 °C", "optB88-vdW": "175 to 275 °C", "RPBE": "none", "agreement": "The functionals disagree on whether there is one.", "rev-vdW-DF2, if every adsorbate crowds every other": "none", "rev-vdW-DF2, if the steps whose tops weren't found have no barrier": "125 to 275 °C", "rev-vdW-DF2, if a metal atom can join or leave the film with one halogen, as at a kink": "125 to 250 °C", "what the precursor's own deposition leaves of each window if its carbon can also become graphite with no barrier": {"rev-vdW-DF2": "125 to 275 °C", "r²SCAN+rVV10": "150 to 350 °C", "optB88-vdW": "175 to 275 °C"}, "solids_within_a_cycle": "At 200 °C rev-vdW-DF2 favours solid RhO2 after H2O2, by 0.07 eV an atom. The model keeps such atoms on top, for another dose to remove, so a real film may be less pure, or that solid."}}